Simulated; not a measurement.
{"formula": "UO2(H2AsO4)2·H2O", "space_group": "C2/c", "property": "large polarons", "method": {"name": "r²SCAN+rVV10, by Fröhlich's model and Feynman's solution of it, from the band masses, the Born charges and the vibrations at Γ, with the response to a field in r²SCAN", "program": "dft", "known_error": "In our tests on six simple semiconductors and halides, the electrons' coupling lay within 20% of the value that follows from measurements in five (listed by Devreese, arXiv:cond-mat/0004497) and was half of it in CuCl (whose measured phonon we took from memory), and holes, edges of d or f bands and compounds of Pb, Bi or Po weren't tested."}, "notes": ["Spin–orbit coupling is left out. Where an edge is made of the levels of U or As, other than s levels, it can change that carrier's mass severalfold, and the other values change with the mass.", "Masses are in electron masses, at the polar phonons' energy from each band edge, and α is the Fröhlich coupling. The model leaves out short-range forces, which can trap a carrier whatever its α.", "Here k is in the reciprocal vectors of the cell that is given.", "The remaining notes are on the crystal's structure and ground state.", "Where empty 5f levels set the gap, that in r²SCAN+rVV10 can be far narrower than a hybrid functional's, and we haven't tested it against measurement.", "With spin–orbit coupling a gap in r²SCAN+rVV10 is usually too narrow, so it needn't be nearer the real one than the gap without."], "values": {"electron_frohlich_coupling": 41.1, "electron_polaron_binding_meV": null, "electron_polaron_mass_m_e": null, "hole_frohlich_coupling": 10.9, "hole_polaron_binding_meV": null, "hole_polaron_mass_m_e": null, "mean_longitudinal_polar_phonon_meV": 49}, "structure": {"cell": {"a": 13.091, "b": 8.765, "c": 8.896, "beta": 125.12}, "sites": [["U", "4e", 0, 0.1519, 0.25], ["H", "8f", 0.028, 0.1883, 0.6917], ["H", "8f", 0.0986, 0.399, 0.0815], ["H", "8f", 0.2432, 0.1081, 0.2207], ["As", "8f", 0.1861, 0.4935, 0.94], ["O", "4e", 0, 0.8758, 0.25], ["O", "8f", 0.0541, 0.1546, 0.4853], ["O", "8f", 0.0726, 0.4122, 0.9526], ["O", "8f", 0.1243, 0.364, 0.2859], ["O", "8f", 0.1998, 0.0536, 0.3488], ["O", "8f", 0.2297, 0.3515, 0.8566]], "relaxed_in": "r²SCAN+rVV10", "starting_structure": "a calculated one from the Materials Project"}, "ground_state": {"method": "r²SCAN+rVV10", "program": "dft", "energy_above_hull_meV_per_atom": 0, "magnetic_order": "none"}, "notes_on_the_results": {"notes": ["ε∞ is 3.03 and ε₀ is too large to be sure of, and 1/ε∞ − 1/ε₀, as a mean over directions, is 0.234. The longitudinal polar modes that screen most lie between 15 and 119 meV. One mean stands for them only roughly.", "Electrons, at the zone-boundary point k = (1, 0, −0.5): the conductivity mass is 250, and α uses ⟨√m⟩² = 95, over 2 bands. Summed over the polar modes, α is 41.06, and with a mean phonon of 50 meV the length √(ħ/2mω) is 0.9 Å. The polaron is bound by 9090 meV, and its mass is 16000000. With the band's anisotropy, the coupling adds to the polaron's mass, to first order, as α = 48.54 would in a round band. The bands' mixing, which is left out, would make the polaron heavier. By direction and band, the masses run from about 35 to 260 or more, so one mass stands for them only roughly. The polaron's binding and mass count as no value, since so strongly coupled a carrier may well trap itself and hop, which a large polaron's model doesn't describe. Many carriers would lie further from the edge than the band was followed, so the conductivity mass and the polaron's mass are rough.", "Holes, at the zone-boundary point k = (1, 0, 0): the conductivity mass is 6.6, and α uses ⟨√m⟩² = 6.5. Summed over the polar modes, α is 10.87, and with a mean phonon of 49 meV the length √(ħ/2mω) is 3.5 Å. The polaron is bound by 750 meV, and its mass is 1700. With the band's anisotropy, the coupling adds to the polaron's mass, to first order, as α = 13.35 would in a round band. By direction and band, the masses run from about 3.3 to 24 or more, so one mass stands for them only roughly. The polaron's binding and mass count as no value, since so strongly coupled a carrier may well trap itself and hop, which a large polaron's model doesn't describe. Many carriers would lie further from the edge than the band was followed, so the conductivity mass and the polaron's mass are rough.", "Each band within 0.12 eV of an edge is calculated out to 0.4 Å⁻¹ from it, and interpolated smoothly between the calculated directions. The conductivity mass is from the carriers' mean squared speed in those bands, by Boltzmann's weights. Their kT is set to two fifths of the phonons' energy, so that a parabolic band's current would be carried at that energy.", "For the coupling and the range of masses, a band is taken as a parabola in each direction, which understates α and the polaron's mass where it flattens further out. Where it doesn't reach the phonons' energy, the parabola is fitted where it comes nearest to that, and is rough. In the coupling, a split-off band counts by its Boltzmann factor at 300 K, or is left out if it's over 0.04 eV away and flat in some direction. A polaron's mass is the conductivity mass times the factor that Feynman's whole solution gives for the ellipsoid that best fits its band."]}, "run_times": {"this_property": ["r²SCAN+rVV10 finite-difference Γ-point phonons with their ground state (40 atoms, 36 k-points): 64 min on 16 vCPUs (Intel Xeon).", "r²SCAN DFPT permittivity and Born charges with their ground state (40 atoms, 36 k-points, 4×4×4 k-mesh for the field's response in a reduced basis): 7.8 min on 16 vCPUs (Intel Xeon).", "r²SCAN+rVV10 single point with band energies, 3 runs (40 atoms, 24 k-points): from 11 s (bands at 15 k-points) to 41 s (bands at 105 k-points) on 16 vCPUs, summing to 73 s.", "Together these used 19 vCPU-hours."]}}